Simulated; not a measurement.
{"formula": "PbSe", "space_group": "Fm-3m", "property": "point defect", "of": {"defect": "O on Se's site"}, "method": {"name": "r²SCAN+rVV10 supercell at one k-point, searched from several starting structures in PBEsol, corrected for its size, and set against HSE06's band edges, with the energies of the states that are stable or nearly so from a larger supercell of 128 atoms", "program": "VASP 6.6.1, with our DFT code for the band edges and the permittivity, and pydefect 0.10.1 for the correction", "known_error": "This sort of defect wasn't checked systematically, but donors' levels deeper than 0.1 eV were 0.4 eV from measured ones on average, and anion vacancies' 0.6 eV; formation energies were 0.5 eV off for Schottky and Frenkel pairs, nearly all in halides, and a like calculation of neutral oxygen vacancies was 0.8 eV off; those tests had no larger supercell."}, "notes": ["Charges from +2 to −2 were calculated, in a supercell of 54 atoms whose images lie 13.0 Å apart. There, at one mean-value k-point, away from Γ, VASP relaxed 14 defect structures with PBEsol, and then, with r²SCAN+rVV10, the best at each charge that the defect held. A relaxation stops, often at its first step in the second functional, once it is predicted to gain under 4 meV more in the first or 8 meV in the second, and that gain is counted. One that runs out of steps may have up to 50 meV left. The size correction (after Kumagai and Oba) uses a static permittivity of over 200.", "O₂ is taken as no richer than at 1000 K and 1 bar, and all else is at 0 K.", "An electron that might trap itself beside it wasn't sought. Only the nearest neighbours are listed, so longer bonds may be left out.", "The remaining notes are on the crystal's structure and ground state.", "Without spin–orbit coupling, the gap in r²SCAN+rVV10 of a compound of Pb, Bi or Po can be far wider than the real one, as it is in PbTe and Bi₂Te₃.", "With spin–orbit coupling a gap in r²SCAN+rVV10 is usually too narrow, so it needn't be nearer the real one than the gap without."], "caution": "Some of these results are doubtful; see the notes after them.", "values": {"host_band_gap_eV": 0.72, "stable_charges": [0], "transition_levels": [], "formation_energy_with_fermi_level_at_valence_band_top_eV": {"0": 0.91}, "formation_energy_with_fermi_level_in_mid_gap_eV": 0.91, "growth_for_these_energies": {"favours_the_defect": "most", "chemical_potentials_from_elements_at_0_K_eV": {"O": -1.55, "Se": -0.34}, "in_equilibrium_with": ["solid PbO from the Materials Project"]}}, "structure": {"cell": {"a": 6.14}, "sites": [["Pb", "4a", 0, 0, 0], ["Se", "4b", 0.5, 0.5, 0.5]], "relaxed_in": "r²SCAN+rVV10", "starting_structure": "a measured one from the Crystallography Open Database"}, "ground_state": {"method": "r²SCAN+rVV10", "program": "our DFT code", "energy_above_hull_meV_per_atom": 0, "magnetic_order": "none"}, "notes_on_the_results": {"notes": ["Aligned by the mean electrostatic potential, HSE06's valence-band top lies 0.11 eV below r²SCAN+rVV10's, and its conduction-band bottom 0.04 eV above r²SCAN+rVV10's, whose gap is 0.57 eV with the supercell's settings. Spin–orbit coupling is left out, and may narrow that gap by up to about 1 eV. Unless it is said below, a deep level stays put while those edges move, so its depth changes by that edge's shift.", "With r²SCAN+rVV10, VASP also relaxed the states that are stable or nearly so in a larger supercell, of 128 atoms whose images lie 17.4 Å apart, and corrected them likewise. That changed their energies by +0.04 eV at 0. The results include those changes, while the structures and any other state's energy are the first cell's. Counting from the valence-band top, the first cell alone gave no level in the gap.", "The defect is neutral at every Fermi level, with no level in the gap.", "At a charge of 0, it has 3 Pb at 2.32 Å, where Se had 6 Pb at 3.07 Å, and lies 0.8 Å off the site.", "With the Fermi level at the valence-band top, the formation energy is 2.33 eV at a charge of +2. By these runs that charge is never stable, and in a larger cell the defect may not keep it.", "The remaining notes are on the crystal's structure and ground state.", "An estimate puts this formula's other structure higher. It rests on a stored DFT result in our DFT code's r²SCAN+rVV10."]}, "run_times": {"this_property": ["Our DFT code, r²SCAN single point, 2 runs (2 atoms): 3 s (6×6×6 k-mesh) and 5 s (9×9×9 k-mesh) on 4 vCPUs.", "Our DFT code, r²SCAN single point with band energies, 3 runs (2 atoms, 7×7×7 k-mesh): from 3 s (bands at 3 k-points) to 5 s (bands at 4 k-points) on 4 vCPUs, summing to 13 s.", "Our DFT code, HSE06 single point (2 atoms, 6×6×6 k-mesh): 5 s on 16 vCPUs (AMD EPYC).", "Our DFT code, r²SCAN DFPT Γ-point phonons, permittivity and Born charges with their ground state (2 atoms, 9×9×9 k-mesh, 9×9×9 k-mesh for the density and further k-points of its own for the field's response): 30 s on 4 vCPUs (Intel Xeon).", "Our DFT code, r²SCAN DFPT Γ-point phonons with their ground state (2 atoms, 14×14×14 k-mesh): 6 s on 16 vCPUs (AMD EPYC).", "pydefect, finite-size charge corrections, 13 runs: 2 s each on 4 vCPUs, summing to 26 s.", "Its runs, timed or not, include those on the perfect crystal, and any on an element, but not those behind its hull of competing phases."]}}